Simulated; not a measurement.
{"formula": "SrZrP2", "space_group": "R3m", "property": "Bader charges", "method": {"name": "r²SCAN, with Bader's analysis of the density", "program": "our DFT code", "known_error": "In our tests on over 100 crystals, our DFT code's and VASP's mean charges of an element differed by 0.01 e in the median, and by about 0.3 e at most, in perchlorates, where our DFT code's match a calculation with all the electrons."}, "notes": ["Sites are numbered by element in the order of the structure's list, and are given only where an element's atoms differ by 0.05 e or more.", "A Bader charge is not an oxidation state: in a salt it's usually smaller, and in an alloy it also counts how the atoms share the space.", "Our own script averages the atoms' charges, and gives any maximum of the density on a bond between two like atoms of a non-metal or metalloid to those atoms.", "Electrons between the atoms, as in an electride, count as an atom's unless the density has a maximum there."], "structure": {"cell": {"a": 3.908, "c": 21.248}, "sites": [["Sr", "3a", 0, 0, 0], ["Zr", "3a", 0, 0, 0.1711], ["P", "3a", 0, 0, 0.5727], ["P", "3a", 0, 0, 0.767]], "relaxed_in": "r²SCAN", "starting_structure": "a calculated one from the Alexandria database"}, "values": {"mean_charges_e": {"Sr": 1.39, "Zr": 1.92, "P": -1.66}, "charges_of_unlike_sites_e": {"P1": -1.69, "P2": -1.63}, "mean_basin_volumes_Å3": {"Sr": 19.4, "Zr": 13.9, "P": 30.2}}, "ground_state": {"method": "r²SCAN", "program": "our DFT code", "energy_above_hull_meV_per_atom": 85, "magnetic_order": "none"}, "notes_on_the_results": {"notes": ["The remaining notes are on the crystal's structure and ground state.", "The crystal lies 85 meV per atom above another structure of this formula, one from Alexandria in space group R-3m."]}, "run_times": {"this_property": ["Our DFT code, r²SCAN single point with Bader charges (4 atoms, 2,704 k-points): 61 s on 4 vCPUs (Intel Xeon)."]}}